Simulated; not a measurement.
{"material": "amorphous SiO₂/largely crystalline HfO₂ with an oxide layer of 75% Gd and 25% Dy", "family": "dipole layers between amorphous silica and largely crystalline hafnia", "design": {"dopant": "Dy", "codopant": "Gd", "share": 75}, "added_cations_1e14_per_cm2": {"Dy": 1.81, "Gd": 5.44}, "method": "Learned potentials made this structure. NEP89 quenched the two films, and PET-MAD relaxed them, and then, with every mass set to 25 u, melted the middle of the stack at 5000 K, held it at 3200 K for 4.5 ps, cooled it to 1400 K in 9 ps and then to 100 K, and relaxed it. r²SCAN in VASP at 420 eV (PAW, Γ point, dipole correction) then relaxed it for up to 12 steps, towards 0.12 eV/Å. Atoms tagged 0 stayed where the potentials put them, and those tagged 2 moved as one body. A threshold shift is the vacuum step of a blank, which is the same stack with a layer of HfO₂, less this stack's. The learned potential is poor for open 4f shells, so it melted Y in place of Dy, and only the DFT relaxation tells the two apart. There Dy is trivalent, with its 4f electrons held in the core, so their levels are left out of the gap. The learned potential is poor for open 4f shells, so it melted Y in place of Gd, and only the DFT relaxation tells the two apart. There Gd is trivalent, with its 4f electrons held in the core, so their levels are left out of the gap. Our DFT code has no PAW file of Eu, Gd or Yb with 4f in the core, so VASP calculated these cells. The undoped ones are our DFT code's.", "check_against_measurements": "This method missed its check: for six elements, differences between mean shifts were 0.32 V off, where 0.25 was allowed and predicting no change gives 0.44. That supports a large change's direction, and not its size. The other quantities are unchecked. Measured with Dy alone, in other stacks: about −0.25 V from a 1 nm cap, of which an unknown share reached the interface (Van Elshocht et al., Journal of Vacuum Science and Technology B 27, 209, 2009). Measured with Gd alone, in other stacks: about −0.35 V from a cap of unknown dose, though +0.11 V without the gate's silicon overlayer (Caraveo-Frescas et al., Applied Physics Letters, 2012).", "limits": "There is no silicon channel, gate metal or fixed charge, and the layer was put at the interface by hand. The potentials have no explicit long-range electrostatics. PET-MAD's energies favour large dipoles more than r²SCAN's do, so it probably exaggerates differences between layers. The slab's free faces can set its gap. The melt's height is fixed by an assumed volume for each oxide, which the added thickness mostly repeats.", "note": "This is one small glass. Its step scatters from glass to glass by 0.6 to 1.2 V, depending on the layer, so only the mean of many is a prediction. A state's shares are of its weight inside VASP's PAW spheres, and another division would give other shares.", "caution": "Some of these results are doubtful; see the notes after them.", "zero_of_the_shifts": "The blank only adds HfO₂ to HfO₂, which should shift nothing, yet its vacuum step lies 0.26 ± 0.05 V from that of the stack with no layer, for an unknown cause. So the zero of these shifts is unsure by about that much, and those from the blank were mostly more negative than the measured ones.", "threshold_shift_of_all_cells_V": {"mean": -0.475, "standard_error": 0.069, "cells": 128, "mean_from_the_stack_with_no_layer": -0.21}, "r2SCAN": {"vacuum_step_hafnia_less_silica_eV": 1.705, "slab_gap_eV": 3.545, "highest_filled_state_shares": {"Si": 0.0, "O": 0.91, "Hf": 0.08, "Gd": 0.01, "Dy": 0.0}, "lowest_empty_state_shares": {"Si": 0.34, "O": 0.54, "Hf": 0.01, "Gd": 0.08, "Dy": 0.02}, "threshold_shift_V": -2.101, "largest_force_left_eV_per_angstrom": 0.095, "dopants": {"Dy": {"effective_coordination_number": 5.66, "oxygen_bond_angstrom": 2.283, "share_of_its_oxygens_on_Si": 0.73, "share_of_its_oxygens_on_Hf": 0.36}, "Gd": {"effective_coordination_number": 5.7, "oxygen_bond_angstrom": 2.308, "share_of_its_oxygens_on_Si": 0.38, "share_of_its_oxygens_on_Hf": 0.69}}, "Si_O_Si_bridges": 42, "oxygens_on_one_Si": 12, "O_O_bonds": 0}, "structure_from_the_learned_potentials": {"cell_angstrom": [10.5, 10.5, 30.0], "elements": "Si O O Si Si Si Si O O Si Si O Si O O O O O O Si O O Si O O O O Si O Si O Si O O O O O O Si O O O Si O Si O Si Si O Si O Si Si O O Si O O O O O O O Si O Si O O O O O O O O O O Hf O O O O O O Hf Hf O Hf Hf Hf Hf O Hf O O Hf Hf Hf O O O O O O Hf Hf O O O O O O O Hf O O Hf O O O O O Hf O Hf O O O O O O O Hf O Hf O Hf Hf O O O Hf O Hf Hf Gd Dy O O Gd O Dy O Gd Gd O O O O O O O O Gd Gd", "tags": "11100111110010101000110110011010100010101011100001110010100110110111010111121121121111111211121121112122112111212211122121112212122112112111221111111111111111111111", "positions_angstrom": [[5.683, 1.103, 13.902], [4.379, 4.578, 10.608], [2.153, 5.9, 10.076], [3.596, 3.694, 6.557], [5.059, 10.08, 8.377], [9.147, 2.493, 11.423], [2.379, 7.923, 12.249], [8.507, 1.005, 11.303], [4.972, 4.462, 13.733], [10.269, 0.191, 13.993], [6.963, 6.134, 8.144], [6.933, 4.547, 8.435], [9.296, 10.09, 11.065], [4.485, 0.013, 5.166], [9.138, 3.206, 12.84], [4.47, 0.942, 7.681], [8.802, 0.648, 14.535], [0.477, 1.61, 7.824], [4.698, 9.013, 7.229], [1.615, 8.083, 7.016], [3.213, 6.484, 12.299], [10.189, 6.134, 9.296], [4.222, 6.594, 6.51], [0.924, 1.287, 13.91], [8.089, 3.517, 10.64], [10.227, 4.294, 7.166], [6.672, 10.283, 8.543], [4.836, 9.666, 11.481], [2.12, 3.979, 11.742], [5.058, 1.201, 6.163], [7.862, 4.457, 14.892], [3.952, 9.093, 5.765], [10.083, 10.362, 9.676], [4.401, 7.62, 5.229], [2.312, 8.982, 5.806], [0.42, 6.954, 6.943], [1.608, 8.136, 13.629], [8.428, 6.353, 7.442], [4.296, 3.256, 9.602], [5.656, 6.439, 7.252], [10.066, 9.866, 12.518], [4.059, 3.789, 8.104], [1.654, 3.009, 10.469], [3.087, 2.267, 10.144], [7.186, 3.233, 9.308], [4.502, 2.638, 5.713], [7.608, 0.792, 7.644], [0.862, 3.185, 7.641], [8.03, 2.126, 8.516], [7.217, 7.598, 11.029], [0.408, 9.242, 19.764], [0.663, 6.376, 10.566], [9.959, 5.845, 7.682], [2.048, 3.235, 6.541], [8.473, 8.691, 10.961], [10.395, 0.1, 8.078], [6.907, 7.006, 9.528], [1.39, 3.783, 9.068], [3.802, 5.15, 5.908], [4.533, 9.953, 9.893], [5.241, 0.429, 12.446], [8.996, 0.065, 7.215], [0.07, 5.727, 11.928], [3.07, 5.28, 11.248], [0.916, 9.347, 7.817], [4.158, 3.648, 14.852], [5.762, 2.602, 9.778], [5.951, 8.496, 11.537], [6.688, 1.162, 6.328], [1.116, 7.885, 11.141], [2.917, 7.122, 7.424], [7.6, 6.457, 12.094], [9.14, 8.915, 17.861], [1.266, 3.714, 20.2], [3.436, 1.715, 17.946], [6.718, 0.283, 24.834], [9.711, 0.214, 18.688], [10.151, 5.902, 17.499], [8.648, 6.06, 23.193], [5.022, 7.295, 18.677], [6.362, 9.945, 18.005], [9.912, 4.019, 22.452], [3.154, 9.202, 18.45], [5.81, 6.139, 20.046], [10.316, 4.106, 18.708], [6.172, 4.437, 19.024], [10.077, 7.458, 19.019], [3.02, 7.412, 19.395], [0.144, 2.409, 21.457], [5.246, 5.86, 23.703], [9.429, 5.449, 19.91], [5.492, 2.254, 21.794], [3.933, 5.491, 20.273], [3.559, 9.451, 23.661], [6.594, 10.061, 20.002], [10.328, 5.954, 21.807], [7.585, 7.638, 22.487], [3.84, 0.232, 20.782], [8.542, 7.568, 14.953], [8.653, 1.029, 17.168], [6.631, 4.861, 24.677], [0.066, 9.488, 15.076], [0.351, 7.56, 22.957], [5.478, 9.902, 23.643], [1.561, 5.844, 16.501], [3.063, 5.899, 17.884], [7.392, 2.726, 22.744], [6.314, 5.974, 21.989], [1.142, 7.762, 17.174], [1.461, 3.926, 17.436], [1.97, 2.523, 22.578], [4.45, 1.976, 14.694], [2.723, 0.594, 22.406], [6.044, 7.93, 23.813], [3.07, 7.054, 15.558], [7.288, 2.838, 18.527], [4.013, 2.863, 20.516], [6.364, 0.315, 22.026], [4.604, 4.146, 22.68], [6.462, 2.281, 16.853], [3.492, 6.591, 24.205], [2.887, 4.127, 21.681], [9.211, 7.657, 20.99], [8.607, 5.858, 16.087], [8.527, 9.317, 23.105], [9.871, 0.851, 22.548], [8.519, 10.293, 20.291], [8.883, 2.447, 24.783], [4.495, 4.215, 16.353], [1.819, 5.686, 22.171], [4.439, 1.337, 23.23], [8.304, 2.435, 15.548], [0.93, 0.862, 17.909], [8.161, 0.975, 23.664], [1.182, 6.695, 19.87], [10.184, 9.385, 21.816], [8.285, 4.102, 23.878], [6.573, 8.161, 20.739], [1.266, 0.886, 20.717], [3.401, 7.888, 21.274], [2.442, 7.718, 22.961], [1.437, 9.65, 22.709], [1.944, 8.765, 15.635], [2.522, 0.378, 19.197], [3.627, 3.844, 18.541], [0.559, 3.938, 13.652], [8.648, 3.852, 17.394], [2.916, 10.414, 15.859], [6.99, 4.375, 12.943], [3.418, 9.112, 12.019], [9.946, 7.448, 13.34], [0.232, 2.385, 10.929], [1.631, 1.897, 16.078], [4.915, 6.406, 16.661], [2.503, 3.739, 14.802], [9.405, 2.42, 19.594], [6.075, 10.431, 14.978], [0.199, 5.817, 14.832], [10.216, 2.946, 15.459], [7.057, 6.595, 16.934], [6.389, 1.689, 19.926], [6.831, 2.228, 13.776], [4.917, 0.541, 16.801], [8.012, 9.488, 16.101]]}, "structure_after_r2SCAN": {"cell_angstrom": [10.5, 10.5, 30.0], "elements": "Si O O Si Si Si Si O O Si Si O Si O O O O O O Si O O Si O O O O Si O Si O Si O O O O O O Si O O O Si O Si O Si Si O Si O Si Si O O Si O O O O O O O Si O Si O O O O O O O O O O Hf O O O O O O Hf Hf O Hf Hf Hf Hf O Hf O O Hf Hf Hf O O O O O O Hf Hf O O O O O O O Hf O O Hf O O O O O Hf O Hf O O O O O O O Hf O Hf O Hf Hf O O O Hf O Hf Hf Gd Dy O O Gd O Dy O Gd Gd O O O O O O O O Gd Gd", "tags": "11100111110010101000110110011010100010101011100001110010100110110111010111121121121111111211121121112122112111212211122121112212122112112111221111111111111111111111", "positions_angstrom": [[5.564, 1.188, 13.751], [4.402, 4.594, 10.596], [2.191, 5.874, 10.067], [3.596, 3.694, 6.557], [5.059, 10.08, 8.377], [9.114, 2.528, 11.399], [2.31, 7.966, 12.22], [8.466, 1.054, 11.222], [4.789, 4.536, 13.453], [10.176, 0.27, 13.884], [6.963, 6.134, 8.144], [6.933, 4.547, 8.435], [9.239, 10.132, 11.011], [4.485, 0.013, 5.166], [9.03, 3.237, 12.807], [4.47, 0.942, 7.681], [8.692, 0.713, 14.385], [0.477, 1.61, 7.824], [4.698, 9.013, 7.229], [1.615, 8.083, 7.016], [3.175, 6.548, 12.277], [10.209, 6.128, 9.27], [4.222, 6.594, 6.51], [0.784, 1.406, 13.684], [8.095, 3.566, 10.586], [10.227, 4.294, 7.166], [6.672, 10.283, 8.543], [4.766, 9.684, 11.442], [2.136, 3.99, 11.74], [5.058, 1.201, 6.163], [7.707, 4.544, 14.74], [3.952, 9.093, 5.765], [10.096, 10.389, 9.665], [4.401, 7.62, 5.229], [2.312, 8.982, 5.806], [0.42, 6.954, 6.943], [1.469, 8.188, 13.551], [8.428, 6.353, 7.442], [4.291, 3.263, 9.611], [5.656, 6.439, 7.252], [9.978, 9.861, 12.45], [4.059, 3.789, 8.104], [1.651, 3.025, 10.483], [3.082, 2.277, 10.145], [7.176, 3.232, 9.295], [4.502, 2.638, 5.713], [7.608, 0.792, 7.644], [0.862, 3.185, 7.641], [8.03, 2.126, 8.516], [7.174, 7.668, 10.978], [0.32, 9.333, 19.557], [0.698, 6.366, 10.522], [9.959, 5.845, 7.682], [2.048, 3.235, 6.541], [8.371, 8.786, 10.813], [10.395, 0.1, 8.078], [6.859, 7.019, 9.502], [1.39, 3.783, 9.068], [3.802, 5.15, 5.908], [4.47, 9.924, 9.848], [5.164, 0.507, 12.29], [8.996, 0.065, 7.215], [0.068, 5.709, 11.854], [3.098, 5.288, 11.284], [0.916, 9.347, 7.817], [4.037, 3.734, 14.634], [5.757, 2.593, 9.757], [5.88, 8.508, 11.503], [6.688, 1.162, 6.328], [1.109, 7.893, 11.045], [2.917, 7.122, 7.424], [7.648, 6.562, 12.038], [9.053, 9.021, 17.694], [1.122, 3.817, 19.981], [3.244, 1.748, 17.752], [6.572, 0.371, 24.578], [9.589, 0.319, 18.509], [10.044, 5.972, 17.317], [8.502, 6.148, 22.938], [4.874, 7.362, 18.462], [6.275, 9.948, 17.808], [9.766, 4.107, 22.197], [3.014, 9.25, 18.134], [5.666, 6.214, 19.829], [10.199, 4.2, 18.518], [6.039, 4.516, 18.799], [9.966, 7.549, 18.815], [2.874, 7.464, 19.142], [0.012, 2.498, 21.249], [5.1, 5.948, 23.448], [9.282, 5.532, 19.691], [5.348, 2.354, 21.568], [3.796, 5.555, 20.044], [3.412, 9.539, 23.406], [6.478, 10.134, 19.806], [10.184, 6.037, 21.576], [7.438, 7.726, 22.232], [3.665, 0.241, 20.531], [8.49, 7.624, 14.804], [8.508, 1.147, 17.023], [6.484, 4.949, 24.422], [0.038, 9.657, 15.021], [0.204, 7.649, 22.702], [5.332, 9.99, 23.388], [1.435, 5.91, 16.327], [2.955, 5.952, 17.653], [7.246, 2.814, 22.488], [6.176, 6.064, 21.744], [1.028, 7.807, 17.047], [1.332, 4.006, 17.236], [1.824, 2.611, 22.323], [4.315, 2.074, 14.468], [2.576, 0.683, 22.15], [5.898, 8.018, 23.558], [2.943, 7.139, 15.385], [7.184, 2.915, 18.328], [3.848, 2.898, 20.325], [6.217, 0.403, 21.771], [4.458, 4.235, 22.425], [6.346, 2.364, 16.66], [3.346, 6.679, 23.95], [2.74, 4.22, 21.453], [9.078, 7.746, 20.753], [8.504, 5.901, 15.952], [8.381, 9.405, 22.849], [9.725, 0.939, 22.293], [8.389, 10.368, 20.082], [8.737, 2.535, 24.527], [4.436, 4.292, 16.111], [1.673, 5.774, 21.916], [4.292, 1.425, 22.974], [8.194, 2.501, 15.385], [0.799, 0.839, 17.655], [8.014, 1.064, 23.409], [1.049, 6.75, 19.63], [10.037, 9.459, 21.604], [8.138, 4.19, 23.623], [6.433, 8.239, 20.493], [1.115, 1.006, 20.453], [3.246, 7.951, 21.008], [2.296, 7.806, 22.706], [1.291, 9.738, 22.454], [1.858, 8.852, 15.558], [2.35, 0.381, 18.982], [3.526, 3.891, 18.337], [0.461, 3.973, 13.55], [8.504, 3.973, 17.193], [2.872, 10.479, 15.593], [6.884, 4.44, 12.788], [3.353, 9.152, 12.0], [9.842, 7.443, 13.213], [0.206, 2.441, 10.924], [1.56, 1.934, 15.905], [4.831, 6.48, 16.447], [2.393, 3.85, 14.646], [9.279, 2.506, 19.368], [5.941, 10.503, 14.801], [0.058, 5.849, 14.689], [10.096, 3.003, 15.338], [7.012, 6.769, 16.772], [6.219, 1.757, 19.658], [6.717, 2.305, 13.618], [4.813, 0.606, 16.673], [7.86, 9.506, 15.964]]}, "notes_on_the_results": {"known_limit": "Where our DFT code holds a lanthanide's 4f shell in the core, it uses pslibrary's PAW files with an added f projector. That projector was set by agreement with VASP, so a repeat in VASP isn't wholly independent. "}, "run_times": ["melt and quench of 2 cells with the learned potential PET-MAD, 64 runs (164 atoms): 1,963 to 4,196 s each on 4 vCPUs (AMD EPYC, Intel Xeon).", "r²SCAN relaxation in VASP, 128 runs (164 atoms): 984 to 3,728 s each on 16 vCPUs (AMD EPYC, Intel Xeon).", "HSE06 single point in VASP, 4 runs (164 atoms): 1,331 to 1,927 s each on 16 vCPUs (AMD EPYC, Intel Xeon)."]}